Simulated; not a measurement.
{"series": "CH3CNCH2* → CH2CNCH2* + H*, on the clean faces of conductors", "what_changes": "the face", "about": "These values are gathered from the members' own records, and the series may have further members that aren't given here. A pair of members is compared in the methods that have both. The methods disagree on it if two put it in opposite orders, each by more than any stated margin, and it's otherwise too close to tell if one is within that margin. Signs are counted likewise. A percentage is null where the mean size is within the margin. Agreement between methods doesn't show that they're right.", "quantities": [{"quantity": "the reaction's energy, in eV", "methods_and_checks": ["Plane-wave PAW DFT. rev-vdW-DF2 made the structures and vibrations, from starts that learned potentials proposed, and r²SCAN+rVV10, optB88-vdW and RPBE are single points on those structures. optB88-vdW is close kin to rev-vdW-DF2, so their agreement shows little, and RPBE has no dispersion, so it binds large fragments too weakly. A star marks what is adsorbed. Each fragment is alone in its cell on a clean face, where a film that grows is crowded and rough. Energies are electronic, with no zero-point energy unless they say so. Against 9 binding energies of H, O and small molecules on Ru, Rh and Ir, derived from measurements, the mean absolute error was 0.33 eV (29% of the mean size) in rev-vdW-DF2, 0.49 (43%) in r²SCAN+rVV10, 0.33 (29%) in optB88-vdW and 0.29 (25%) in RPBE. In rev-vdW-DF2, all of them were too strong. RPBE's error is mostly that of NH₃ and two alkanes, which it binds too weakly or not at all. In rev-vdW-DF2, 7 differences between them of over 0.2 eV (0.61 on average) were 25% off, and 100% had the right sign. So rev-vdW-DF2 missed our pass mark (0.2 eV and 25%, with differences under 50% off and 85% right in sign). Trends between faces are barely tested. No measured case had a halogen, a precursor or a large ligand, or was on Mo or a compound."], "members": [{"member": "NiSi(111)", "note": "CH2CNCH2* moves an atom of the slab by 0.87 Å, so it doesn't simply lie on the face as that was cut.", "rev-vdW-DF2": -0.11, "r²SCAN+rVV10": -0.33, "optB88-vdW": -0.09, "RPBE": -0.06}, {"member": "RhAl(110)", "rev-vdW-DF2": -0.17, "r²SCAN+rVV10": -0.3, "optB88-vdW": -0.08, "RPBE": -0.01}, {"member": "θ-CuAl₂(001)", "note": "CH2CNCH2* moves an atom of the slab by 0.96 Å, so it doesn't simply lie on the face as that was cut.", "rev-vdW-DF2": 0.09, "r²SCAN+rVV10": 0.16, "optB88-vdW": -0.06, "RPBE": 0.21}], "agreement": {"margin": 0.05, "all methods but RPBE": {"on_each_member's_sign": {"agree": 2, "disagree": 1}, "on_each_pair's_order": {"agree": 0, "disagree": 0, "too_close_to_tell": 3}}, "all methods": {"on_each_member's_sign": {"agree": 1, "disagree": 1, "too_close_to_tell": 1}, "on_each_pair's_order": {"agree": 0, "disagree": 0, "too_close_to_tell": 3}}, "r²SCAN+rVV10 against rev-vdW-DF2": {"on_each_member's_sign": {"agree": 3, "disagree": 0}, "on_each_pair's_order": {"agree": 2, "disagree": 0, "too_close_to_tell": 1}, "mean_difference": -0.0933, "mean_absolute_difference_as_percent_of_the_mean_size": 113.5, "mean_absolute_difference_in_changes_between_members_as_percent_of_their_mean_size": 111.5}, "optB88-vdW against rev-vdW-DF2": {"on_each_member's_sign": {"agree": 2, "disagree": 1}, "on_each_pair's_order": {"agree": 0, "disagree": 0, "too_close_to_tell": 3}, "mean_difference": -0.0133, "mean_absolute_difference_as_percent_of_the_mean_size": 70.3, "mean_absolute_difference_in_changes_between_members_as_percent_of_their_mean_size": 92.3}, "RPBE against rev-vdW-DF2": {"on_each_member's_sign": {"agree": 2, "disagree": 0, "too_close_to_tell": 1}, "on_each_pair's_order": {"agree": 2, "disagree": 0, "too_close_to_tell": 1}, "mean_difference": 0.11, "mean_absolute_difference_as_percent_of_the_mean_size": 89.2, "mean_absolute_difference_in_changes_between_members_as_percent_of_their_mean_size": 42.3}}}, {"quantity": "the barrier, as the rise from the reactants to the highest of them, the top and the products, in eV", "methods_and_checks": ["Plane-wave PAW DFT. rev-vdW-DF2 made the structures and vibrations, from starts that learned potentials proposed, and r²SCAN+rVV10, optB88-vdW and RPBE are single points on those structures. optB88-vdW is close kin to rev-vdW-DF2, so their agreement shows little, and RPBE has no dispersion, so it binds large fragments too weakly. A star marks what is adsorbed. Each fragment is alone in its cell on a clean face, where a film that grows is crowded and rough. Energies are electronic, with no zero-point energy unless they say so. Against 15 barriers of small molecules on Ru, Rh, Ir and NiAl, derived from measurements (three are those of functionals that match molecular beams, one of them RPBE), the mean absolute error was 0.41 eV (46% of the mean size) in rev-vdW-DF2, 0.50 (55%) in r²SCAN+rVV10, 0.35 (39%) in optB88-vdW and 0.16 (18%) in RPBE. On average rev-vdW-DF2 put the 7 from the gas 0.56 eV (77%) too low, the 5 splittings on the surface 0.29 eV (31%) too low and the 3 recombinations 0.28 eV (22%) too high. In rev-vdW-DF2, 29 differences between them of over 0.2 eV (0.87 on average) were 58% off, and 86% had the right sign. So rev-vdW-DF2 missed our pass mark (0.2 eV and 25%, with differences under 50% off and 85% right in sign). RPBE met it. Trends between faces are barely tested. No measured case had a halogen, a precursor or a large ligand, or was on Mo or a silicide."], "members": [{"member": "NiSi(111)", "note": "CH2CNCH2* moves an atom of the slab by 0.87 Å, so it doesn't simply lie on the face as that was cut.", "rev-vdW-DF2": 1.07, "r²SCAN+rVV10": 0.95, "optB88-vdW": 1.17, "RPBE": 1.2}, {"member": "RhAl(110)", "rev-vdW-DF2": 0.59, "r²SCAN+rVV10": 0.46, "optB88-vdW": 0.7, "RPBE": 0.74}, {"member": "θ-CuAl₂(001)", "note": "CH2CNCH2* moves an atom of the slab by 0.96 Å, so it doesn't simply lie on the face as that was cut.", "rev-vdW-DF2": 1.15, "r²SCAN+rVV10": 1.34, "optB88-vdW": 1.09, "RPBE": 1.32}], "agreement": {"margin": 0.05, "all methods but RPBE": {"on_each_member's_sign": {"agree": 3, "disagree": 0}, "on_each_pair's_order": {"agree": 2, "disagree": 1}}, "all methods": {"on_each_member's_sign": {"agree": 3, "disagree": 0}, "on_each_pair's_order": {"agree": 2, "disagree": 1}}, "r²SCAN+rVV10 against rev-vdW-DF2": {"on_each_member's_sign": {"agree": 3, "disagree": 0}, "on_each_pair's_order": {"agree": 3, "disagree": 0}, "mean_difference": -0.02, "mean_absolute_difference_as_percent_of_the_mean_size": 15.7, "mean_absolute_difference_in_changes_between_members_as_percent_of_their_mean_size": 57.1}, "optB88-vdW against rev-vdW-DF2": {"on_each_member's_sign": {"agree": 3, "disagree": 0}, "on_each_pair's_order": {"agree": 2, "disagree": 1}, "mean_difference": 0.05, "mean_absolute_difference_as_percent_of_the_mean_size": 9.6, "mean_absolute_difference_in_changes_between_members_as_percent_of_their_mean_size": 30.4}, "RPBE against rev-vdW-DF2": {"on_each_member's_sign": {"agree": 3, "disagree": 0}, "on_each_pair's_order": {"agree": 3, "disagree": 0}, "mean_difference": 0.15, "mean_absolute_difference_as_percent_of_the_mean_size": 16.0, "mean_absolute_difference_in_changes_between_members_as_percent_of_their_mean_size": 7.1}}}]}